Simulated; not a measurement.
{"material": "amorphous Si₅₁B₂₇Ge₂₂ oxide", "family": "silicate glasses and oxynitrides", "design": {"base": "Si", "second": "B", "second_percent": 27, "third": "Ge", "third_percent": 22, "fourth": null, "fourth_percent": 0, "nitrogen": 0}, "nominal_atomic_percent": {"B": 9.42, "Ge": 7.68, "O": 65.1, "Si": 17.8}, "method": "One cell of this glass, which learned potentials quenched from the melt and DFT then relaxed. One cell's values scatter about the glass's. Springs kept the hot anions from pairing. So fast a quench leaves more disorder than a real glass has, and the composition may really crystallise or unmix. VASP then calculated the cells in r²SCAN+rVV10 at one k-point, without spin. A cell counts as relaxed if no force is over 0.15 eV/Å. A learned potential proposes how the ions follow a strain or a field, and directions in which it slides are pinned. That can leave one cell's modulus a fifth too high. The moduli are Voigt's averages, an upper bound. Neighbours are counted within 1.32 times the cation's usual distance to its three nearest anions, and their means are over the cations. The mean bond length averages each kind of bond's median. The formation energy is from the elements' crystals and molecules, whose runs had their own cutoff and k-meshes, with no correction. The electrons' responses are plain r²SCAN's. The spectrum is of independent electrons on a finer mesh, with the empty bands raised by HSE06's shift. Tauc's line is fitted where α is 30,000 to 100,000 per cm, and no gap is given where it ends well below the cells' lowest transitions. The index is at 633 nm, from ε∞ in a finite field, with that spectrum's dispersion.", "check_against_measurements": {"summary": "Against measurements on dense films and bulk glasses of oxides and oxynitrides, this method's mean error, and its root-mean-square error in a change, were: density 1% low and 5% (45 cases); Young's modulus 18% low and 21% (29 cases); index 1% high and 3% (34 cases); dielectric constant κ 3% low and 37% (76 cases); Tauc gap 13% low and 23% (31 cases, and 1 with no value). Over amorphous materials of all sorts, they were 1% high and 2% for 50 bond lengths, and 1% high and 13% for 53 coordination numbers. No formation energy or thermal conductivity was compared.", "properties": {"density": {"bar": "met", "least_change_taken_as_resolved": "12%"}, "Young's modulus": {"bar": "missed, with an error in a change of 21% (23% among films), against a bar of 11% and 64% for predicting no change", "least_change_taken_as_resolved": "26%"}, "refractive index": {"bar": "missed, with an error in a change of 4.1% among films, against a bar of 3.5% and 19% for predicting no change", "least_change_taken_as_resolved": "7%"}, "dielectric constant κ": {"bar": "missed, with an error in a change of 37% (45% among films), against a bar of 15% and 90% for predicting no change", "least_change_taken_as_resolved": "57%"}, "Tauc gap": {"bar": "missed, with an error in a change of 23%, against a bar of 9% and 39% for predicting no change", "least_change_taken_as_resolved": "26%"}, "mean bond length": {"bar": "missed, with an error in a change of 2.7% among films, against a bar of 2% and 22% for predicting no change", "least_change_taken_as_resolved": "4%"}, "mean coordination number": {"bar": "missed, with an error in a change of 13% (15% among films), against a bar of 10% and 69% for predicting no change", "least_change_taken_as_resolved": "17%"}}}, "atoms_in_the_cell": {"B": 10, "Ge": 8, "O": 67, "Si": 18}, "density_g_per_cm3": 2.52, "youngs_modulus_gpa": 45.454, "mean_coordination": 3.694, "mean_bond_length_angstrom": 1.595, "formation_energy_ev_per_atom": -2.568, "bulk_modulus_gpa": 27.895, "shear_modulus_gpa": 18.501, "failures": [], "structure_from_the_learned_potential": {"cubic_cell_side_angstrom": 11.482, "positions_angstrom": {"B": [[2.728, 0.796, 10.435], [9.056, 2.442, 5.185], [11.463, 1.834, 2.606], [9.866, 8.899, 10.344], [9.368, 4.674, 6.096], [1.323, 8.301, 5.946], [3.324, 7.021, 2.638], [1.07, 11.202, 2.014], [6.693, 2.229, 9.062], [8.241, 7.772, 6.81]], "Ge": [[0.87, 10.165, 11.023], [3.467, 8.623, 10.258], [4.69, 3.918, 6.679], [7.343, 5.493, 7.912], [5.758, 8.379, 3.32], [9.05, 2.243, 1.362], [0.335, 5.217, 9.574], [9.129, 6.238, 10.558]], "O": [[2.063, 0.62, 5.285], [9.34, 7.474, 7.583], [8.179, 0.792, 1.871], [3.257, 3.108, 7.39], [5.924, 4.457, 7.83], [10.292, 4.922, 10.373], [1.649, 5.804, 10.536], [5.76, 3.549, 3.087], [6.82, 1.464, 7.931], [1.006, 10.057, 1.277], [2.197, 0.004, 2.732], [3.121, 2.01, 10.92], [3.976, 6.991, 10.485], [2.452, 6.528, 1.944], [7.979, 10.59, 3.884], [7.824, 3.487, 1.362], [9.795, 2.123, 11.272], [9.593, 1.747, 6.214], [4.171, 9.502, 0.096], [3.073, 6.005, 8.285], [7.102, 11.115, 6.185], [3.942, 4.398, 10.251], [6.758, 10.38, 8.681], [3.649, 2.029, 3.729], [11.468, 0.579, 2.021], [10.712, 9.965, 10.467], [6.613, 10.473, 11.306], [6.076, 5.399, 1.214], [1.012, 2.221, 3.425], [8.356, 8.811, 5.938], [1.468, 0.317, 10.7], [10.407, 2.665, 2.396], [5.668, 9.705, 2.19], [10.264, 5.68, 5.92], [2.207, 10.915, 7.655], [7.7, 5.943, 9.568], [3.634, 0.094, 9.693], [6.062, 0.986, 3.633], [9.181, 3.794, 5.083], [6.014, 9.062, 4.871], [4.756, 11.332, 7.306], [1.101, 3.79, 8.896], [5.459, 2.355, 9.61], [8.533, 9.116, 10.128], [1.588, 4.882, 6.462], [8.478, 6.406, 0.688], [0.043, 7.927, 6.185], [0.081, 6.32, 8.248], [8.407, 1.789, 4.206], [4.222, 7.533, 3.437], [7.137, 6.961, 6.923], [11.383, 11.462, 6.76], [1.519, 9.585, 5.533], [10.261, 7.597, 10.433], [0.62, 2.437, 6.827], [5.409, 2.799, 5.556], [7.858, 2.719, 9.609], [3.997, 9.196, 8.688], [8.522, 0.26, 10.015], [5.251, 2.994, 0.625], [8.668, 4.541, 7.276], [1.744, 8.875, 10.255], [10.296, 1.669, 8.691], [2.386, 7.448, 6.1], [4.094, 5.408, 5.951], [6.294, 7.907, 0.359], [7.014, 7.281, 2.784]], "Si": [[1.393, 11.017, 6.273], [2.259, 1.231, 3.808], [7.379, 9.874, 5.215], [5.215, 2.331, 4.001], [7.64, 0.63, 3.398], [7.617, 10.442, 10.046], [4.441, 2.944, 10.718], [10.844, 1.463, 7.174], [10.705, 6.814, 6.996], [2.761, 5.999, 6.691], [3.651, 10.738, 8.312], [9.154, 1.727, 9.845], [5.699, 9.402, 0.601], [6.344, 11.461, 7.544], [6.253, 3.832, 1.572], [3.147, 5.742, 9.895], [6.989, 6.73, 1.233], [1.657, 3.537, 7.387]]}}, "structure_relaxed_by_dft": {"cubic_cell_side_angstrom": 11.431, "positions_angstrom": {"B": [[2.717, 0.818, 10.352], [8.983, 2.452, 5.133], [11.397, 1.877, 2.583], [9.782, 8.912, 10.259], [9.301, 4.672, 6.047], [1.331, 8.264, 5.885], [3.679, 6.27, 3.039], [1.039, 11.191, 1.948], [6.674, 2.273, 8.989], [8.175, 7.723, 6.752]], "Ge": [[0.835, 10.154, 10.905], [3.434, 8.617, 10.161], [4.681, 3.87, 6.664], [7.312, 5.46, 7.903], [5.624, 8.356, 3.323], [9.01, 2.268, 1.331], [0.322, 5.2, 9.554], [9.071, 6.254, 10.54]], "O": [[2.078, 0.622, 5.219], [9.28, 7.451, 7.533], [8.135, 0.806, 1.816], [3.256, 3.079, 7.403], [5.914, 4.392, 7.825], [10.229, 4.926, 10.367], [1.64, 5.786, 10.523], [5.829, 3.544, 3.106], [6.776, 1.517, 7.845], [0.957, 10.038, 1.21], [2.172, 0.038, 2.66], [3.119, 2.011, 10.871], [3.942, 6.996, 10.479], [3.22, 5.176, 2.76], [7.894, 10.51, 3.812], [7.803, 3.526, 1.305], [9.781, 2.153, 11.2], [9.556, 1.807, 6.175], [4.091, 9.529, 0.053], [3.057, 6.018, 8.266], [7.099, 11.066, 6.152], [3.949, 4.403, 10.21], [6.657, 10.407, 8.66], [3.64, 2.052, 3.662], [11.393, 0.632, 1.962], [10.628, 9.987, 10.333], [6.543, 10.481, 11.3], [6.041, 5.421, 1.223], [0.99, 2.237, 3.417], [8.275, 8.74, 5.853], [1.446, 0.349, 10.594], [10.338, 2.712, 2.39], [5.507, 9.694, 2.212], [10.219, 5.661, 5.873], [2.169, 10.857, 7.581], [7.637, 5.937, 9.559], [3.614, 0.119, 9.592], [6.017, 0.966, 3.591], [9.04, 3.811, 5.029], [5.891, 9.063, 4.869], [4.716, 11.322, 7.196], [1.081, 3.771, 8.876], [5.46, 2.352, 9.586], [8.44, 9.115, 10.072], [1.6, 4.851, 6.45], [8.432, 6.471, 0.72], [0.056, 7.9, 6.161], [0.068, 6.294, 8.22], [8.373, 1.745, 4.167], [4.101, 7.473, 3.344], [7.075, 6.906, 6.886], [11.308, 11.395, 6.645], [1.529, 9.538, 5.441], [10.196, 7.614, 10.371], [0.644, 2.397, 6.804], [5.381, 2.75, 5.535], [7.854, 2.767, 9.511], [3.988, 9.167, 8.592], [8.431, 0.314, 9.997], [5.229, 2.995, 0.654], [8.652, 4.537, 7.261], [1.704, 8.852, 10.141], [10.259, 1.614, 8.635], [2.393, 7.408, 6.043], [4.114, 5.382, 5.946], [6.212, 7.928, 0.388], [6.934, 7.304, 2.811]], "Si": [[1.383, 10.968, 6.182], [2.256, 1.257, 3.749], [7.304, 9.826, 5.163], [5.199, 2.329, 3.965], [7.589, 0.616, 3.339], [7.525, 10.447, 10.022], [4.438, 2.946, 10.687], [10.794, 1.443, 7.111], [10.652, 6.792, 6.96], [2.769, 5.974, 6.666], [3.628, 10.712, 8.214], [9.122, 1.748, 9.784], [5.597, 9.417, 0.619], [6.3, 0.029, 7.476], [6.235, 3.853, 1.573], [3.139, 5.735, 9.871], [6.934, 6.761, 1.255], [1.657, 3.507, 7.375]]}}, "run_times": ["melt and quench on the learned potential PET-MAD-S 1.6 (with VASP's single points, to correct its pressure), 6 runs (98 to 103 atoms): 5,834 to 8,604 s each on 4 vCPUs (AMD EPYC).", "r²SCAN+rVV10 relaxation in VASP, 6 runs (98 to 103 atoms): 591 to 3,650 s each on 16 vCPUs (AMD EPYC, Intel Xeon).", "r²SCAN response to a field in VASP, 4 runs (98 to 103 atoms): 833 to 1,812 s each on 16 vCPUs (AMD EPYC, Intel Xeon).", "r²SCAN response to a field in VASP (again, by damped steps, as the Born charges had missed their sum rule), 4 runs (98 to 103 atoms): 1,583 to 3,545 s each on 16 vCPUs (AMD EPYC, Intel Xeon).", "r²SCAN+rVV10 force constants in VASP, 4 runs (98 to 103 atoms): 649 to 1,206 s each on 16 vCPUs (AMD EPYC, Intel Xeon).", "r²SCAN+rVV10 elastic constants in VASP, 6 runs (98 to 103 atoms): 1,081 to 2,556 s each on 16 vCPUs (AMD EPYC).", "HSE06 levels in VASP, 4 runs (98 to 103 atoms): 126 to 302 s each on 16 vCPUs (AMD EPYC, Intel Xeon).", "r²SCAN optical spectrum in VASP, 4 runs (98 to 103 atoms): 419 to 775 s each on 16 vCPUs (AMD EPYC, Intel Xeon)."]}